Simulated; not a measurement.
{"formula": "Au2SbSe", "space_group": "R-3m", "property": "Mössbauer parameters", "of": {"nucleus": "197Au"}, "method": {"name": "r²SCAN", "program": "dft", "known_error": "Those of linear gold(I) were 11 to 38% too small, and those of square-planar gold(III) up to 1.9 mm/s off, most of all where the measured one is near zero."}, "notes": ["Spin–orbit coupling is left out, which can move the gradients at and beside Au and Sb. In our tests it moved some heavy elements' by next to nothing, and Bi's in Bi₂Se₃ by over half."], "structure": {"cell": {"a": 3.912, "c": 19.676}, "sites": [["Au", "6c", 0, 0, 0.2485], ["Sb", "3a", 0, 0, 0], ["Se", "3b", 0, 0, 0.5]], "relaxed_in": "r²SCAN", "starting_structure": "a calculated one from the Alexandria database"}, "values": {"sites": {"Au": {"isomer_shift_mm_per_s": null, "quadrupole_splitting_mm_per_s": -0.24, "Vzz_1e21_V_per_m2": -2.23, "asymmetry": 0, "Vzz_axis": "along c"}}}, "ground_state": {"method": "r²SCAN", "program": "dft", "energy_above_hull_meV_per_atom": 114, "magnetic_order": "none"}, "notes_on_the_results": {"notes": ["The parameters are for atoms at rest. Velocities are for the γ ray of 77.3 keV. The splitting has the sign of eQVzz, for the ground level's tabulated quadrupole moment Q of +547 mb (Stone, IAEA, INDC(NDS)-0833, 2021).", "At Au the isomer shift comes out as +2.11 mm/s.", "By Löwdin's projections in the DFT code, Au's d orbitals hold 9.60 electrons, and dxy + dx²−y² − (dxz + dyz)/2 − dz² is +0.01, with z along the axis of Vzz. These counts move charge from anions to cations, so they compare only between sites with like neighbours, and to about 0.03 electron. A positive imbalance makes Vzz more positive, but uneven p orbitals, which aren't counted, often outweigh it.", "The isomer shift is against a source in Pt, from the density at the nucleus by a straight line that is fitted to the measured shifts of 12 sites. It misses those by nearly a fifth of their range, so the shift isn't given as a value."]}, "run_times": {"this_property": ["r²SCAN single point with electric field gradients (4 atoms, 13,500 k-points): 2.0 min on 4 vCPUs (Intel Xeon).", "r²SCAN single point with electric field gradients on a coarser k-mesh as a check (4 atoms, 5,324 k-points): 30 s on 4 vCPUs (Intel Xeon).", "r²SCAN single point (4 atoms, 2,916 k-points): 42 s on 4 vCPUs (Intel Xeon).", "Together these used 13 vCPU-minutes."]}}